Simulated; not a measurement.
{"formula": "KIrV2O8", "space_group": "C2/m", "property": "magnetic ground state among collinear orders", "method": {"name": "r²SCAN", "program": "The DFT code, and the DFT code for spin–orbit coupling, in r²SCAN's locally collinear form", "known_error": "On oxides and halides that come out as metals without a U in our tests, it told rightly whether a magnet has a net moment or is an antiferromagnet in 25 of 44, and gave moments to 32 of 38 that have no magnetic order. Its competing phases and elements may have used any of our builds. Put on one zero, their energies agreed within 0.13 meV per atom in nine of ten, but about one magnetic run in fifty ended in another state."}, "notes": ["The moments are spins alone, and a site's is that within a sphere whose radius is about 0.4 of its atom's shortest bond. That holds only a third to three quarters of a 4d or 5d ion's spin.", "A label such as O1 counts that element's sites, in the structure's order.", "The values with spin–orbit coupling rest on a further run, with no atom moved and the spins started along c. All the others leave it out.", "Without a U, r²SCAN can turn an insulating oxide or halide with moments into a metal.", "The magnetic orders were compared without spin–orbit coupling, which is strong on Ir, and can change which is lowest.", "r²SCAN can give a metal moments that are too large, or that the real one lacks, and can choose the wrong order."], "caution": "Some of these results are doubtful; see the notes after them.", "structure": {"cell": {"a": 8.755, "b": 5.616, "c": 7.655, "beta": 93.62}, "sites": [["K", "2a", 0, 0, 0], ["Ir", "2c", 0, 0, 0.5], ["V", "4i", 0.369, 0, 0.7045], ["O", "4i", 0.2195, 0, 0.5494], ["O", "4i", 0.3128, 0, 0.9011], ["O", "8j", 0.0214, 0.2387, 0.3231]], "relaxed_in": "r²SCAN", "starting_structure": "a calculated one from the Alexandria database"}, "values": {"magnetic_order": "ferromagnetic", "kind_of_order_is_decided_in_this_method": false, "net_moment_μB_per_formula_unit": 2.0, "magnetisation_T": 0.12, "site_moments_μB": {"Ir": 0.8, "O1": 0.06, "O2": 0.04, "O3": 0.14}, "spin_polarisation_at_fermi_level_percent": -100, "whole_band_gap_of_the_insulating_spin_eV": 2.23, "with_spin_orbit": {"sizes_of_spin_moments_μB": {"Ir": 0.67}, "net_spin_moment_μB_per_formula_unit": 1.68}, "without_it_on_the_same_k_points": {"sizes_of_spin_moments_μB": {"Ir": 0.8}, "net_spin_moment_μB_per_formula_unit": 2.0}, "list_of_orders": [{"order": "spins opposed in none of the Ir–Ir pairs at 5.20 Å, none at 5.62 Å and all at 7.65 Å", "energy_meV_per_magnetic_atom": -0.2}, {"order": "parallel spins", "energy_meV_per_magnetic_atom": 0}, {"order": "spins opposed in half of the Ir–Ir pairs at 5.20 Å, none at 5.62 Å and all at 7.65 Å", "energy_meV_per_magnetic_atom": 9.5}, {"order": "spins opposed in all of the Ir–Ir pairs at 5.20 Å, none at 5.62 Å and all at 7.65 Å", "energy_meV_per_magnetic_atom": 37}]}, "ground_state": {"method": "r²SCAN", "program": "The DFT code, and the DFT code for spin–orbit coupling, in r²SCAN's locally collinear form", "energy_above_hull_meV_per_atom": 47}, "notes_on_the_results": {"notes": ["By their coarse meshes of k-points, the list's energies can be several meV off.", "The polarisation is averaged over about 0.1 eV, and is negative since it favours the minority spin.", "The magnetic order is undecided, since the lowest states are too close to rank with confidence. One of them has opposed spins and no net moment, and the values are for another.", "No state is clearly lower than this one, of those found from 12 collinear starts. The list's distances and energies, per Ir, are from rougher runs with fewer k-points, on the structure relaxed from parallel spins. With the full k-points, and relaxed only where that promised a gain, the best other state lies 0.1 meV per Ir lower. That is so slight that parallel spins are shown by convention. The list leaves out further states, from +37 up.", "It is a half-metal, with its gap in the majority spin.", "The run with the coupling was started afresh, and also from larger moments. The starts ended within 0.1 meV per atom of each other, and the first is given. The spins' common axis was held where it started, and another may be lower in energy.", "With spin–orbit coupling, Ir's spin density can point many ways within each atom, and r²SCAN has no unique form for that. The run with it takes the locally collinear form, which follows the spin's direction at each point. The gap and Ir's spin can depend strongly on that choice, and on the code. The projected form, which is the DFT code's default and takes only the spin along one axis, tends to give narrower gaps, and the multicollinear form wider ones. None is known to be the most accurate.", "The integral of the spin density's size, whatever its direction, is 1.87 μB per formula unit with the coupling and 2.20 without it."]}}